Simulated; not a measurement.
{"series": "Knocking W, kicked with all its shared ligands, off bare W(110), along the normal, after a modification (6 in the cell, or 7.1 per nm²)", "what_changes": "the modifier, and with it the site", "about": "These values are gathered from the members' own records, and the series may have further members that aren't given here. A pair of members is compared in the methods that have both. The methods disagree on it if two put it in opposite orders, each by more than any stated margin, and it's otherwise too close to tell if one is within that margin. Signs are counted likewise. A percentage is null where the mean size is within the margin. Agreement between methods doesn't show that they're right.", "quantities": [{"quantity": "the least kick that takes it off, in eV", "methods_and_checks": ["Molecular dynamics in r²SCAN in VASP, on few k-points, with each threshold found to within 3%. Where surfaces are compared, each has one site, chosen for its few bonds to the host, and beside a foreign atom if any is. It needn't be the easiest site. A group's atoms all get the same velocity, and the threshold for a recoil of just one of them could be quite different. A sample was searched again in other functionals. Three thresholds in r²SCAN were checked against electron-beam damage. A threshold's largest part is the energy to free an atom, which was checked by 24 elements' cohesive energies, without zero-point or spin–orbit terms. In r²SCAN those are a mean of 0.36 eV (6%) off, and the differences between elements 0.51 eV (25%), of which 94% have the right sign. The three thresholds meet the marks that were set beforehand, but those differences miss theirs, of 20%, so a comparison between elemental solids is rough."], "members": [{"member": "added Cl: WCl₂ from atom 54, with 14 bonds to W", "note": "Its own record lists doubts.", "r²SCAN": 11.6}, {"member": "added F: WF₂ from atom 50, with 13 bonds to W", "note": "Its own record lists doubts.", "r²SCAN": 11.8}, {"member": "added O: WO₂ from atom 48, with 14 bonds to W", "note": "W leaves.", "r²SCAN": 13.4}]}, {"quantity": "the frozen removal energy, in eV", "methods_and_checks": ["In VASP, on few k-points. The energy to take the kicked atoms far away with every atom frozen, theirs and the slab's, as single points on the r²SCAN structure. The slab and the free atoms are each neutral, and each the lowest that a few starting spins led to. The other methods start from r²SCAN's electronic states, and only rVV10 has long-range dispersion. Nothing relaxes, so it's more than a desorption energy. It can't be measured."], "members": [{"member": "added Cl: WCl₂ from atom 54, with 14 bonds to W", "note": "Its own record lists doubts.", "r²SCAN": 12.39, "r²SCAN+rVV10": 13.15, "PBEsol": 13.63, "RPBE": 10.63}, {"member": "added F: WF₂ from atom 50, with 13 bonds to W", "note": "Its own record lists doubts.", "r²SCAN": 12.58, "r²SCAN+rVV10": 13.13, "PBEsol": 13.46, "RPBE": 10.75}, {"member": "added O: WO₂ from atom 48, with 14 bonds to W", "r²SCAN": 16.32, "r²SCAN+rVV10": 16.89, "PBEsol": 16.65, "RPBE": 13.72}], "agreement": {"margin": 0.1, "all methods": {"on_each_member's_sign": {"agree": 3, "disagree": 0}, "on_each_pair's_order": {"agree": 2, "disagree": 1}}, "r²SCAN+rVV10 against r²SCAN": {"on_each_member's_sign": {"agree": 3, "disagree": 0}, "on_each_pair's_order": {"agree": 2, "disagree": 0, "too_close_to_tell": 1}, "mean_difference": 0.627, "mean_absolute_difference_as_percent_of_the_mean_size": 4.6, "mean_absolute_difference_in_changes_between_members_as_percent_of_their_mean_size": 5.3}, "PBEsol against r²SCAN": {"on_each_member's_sign": {"agree": 3, "disagree": 0}, "on_each_pair's_order": {"agree": 2, "disagree": 1}, "mean_difference": 0.817, "mean_absolute_difference_as_percent_of_the_mean_size": 5.9, "mean_absolute_difference_in_changes_between_members_as_percent_of_their_mean_size": 23.2}, "RPBE against r²SCAN": {"on_each_member's_sign": {"agree": 3, "disagree": 0}, "on_each_pair's_order": {"agree": 3, "disagree": 0}, "mean_difference": -2.06, "mean_absolute_difference_as_percent_of_the_mean_size": 15.0, "mean_absolute_difference_in_changes_between_members_as_percent_of_their_mean_size": 21.4}}}]}